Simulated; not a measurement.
{"material": "GaAs₀.₉₃₇₅Sb₀.₀₆₂₅/Cd₀.₃₁₂₅Mg₀.₆₈₇₅S on Ge(110)", "family": "junctions between semiconductors of different families", "design": {"substrate": "Ge", "face": "110", "first": "GaAs0.9375Sb0.0625", "second": "Cd0.3125Mg0.6875S"}, "junction": "GaAs₀.₉₃₇₅Sb₀.₀₆₂₅/Cd₀.₃₁₂₅Mg₀.₆₈₇₅S on Ge(110)", "substrate": "Ge", "face": "110", "method": "VASP. Each layer is strained to the substrate's lattice and relaxed in r²SCAN+rVV10. Its band edges are HSE06's, plus the shift that spin–orbit coupling gives the valence edge in r²SCAN. A superlattice of the two, relaxed in r²SCAN, lines them up. An alloy's conduction edge is the centre of its lowest unfolded valley. Its valence edge comes from the centre of its cell's three top levels, split again by the standard three-band formula, with its parents' calculated splitting under this strain and the cell's own strength of spin–orbit coupling.", "check_against_measurements": {"summary": "Against 14 measured junctions between families, the barrier for holes missed by 0.38 eV on average and by up to 0.75. Ten have germanium or its tin alloy as one side, six of them from one laboratory, and all ten steps came out too large in size. Only two join a III–V to a II–VI, and both came out about 0.2 eV too small. The other two, with silicon and copper chloride, came out 0.6 eV too small, and silicon-rich layers were left out of these rules after that was seen. Ten were measured on (001), where the offset depends on the interface's make-up, and all were calculated on (110). Barriers for electrons missed by 0.34 on average, their changes were no better than predicting none, and the gaps weren't scored.", "properties": {"barrier for holes": {"bar": "missed, with values 0.38 eV off on average against a bar of 0.34, though its error in a change is 0.17 where predicting no change has 0.49", "least_change_taken_as_resolved": "0.65 eV"}}, "failed": {"barrier for electrons": "an error in a change of 0.34 eV, against a bar of 0.17 and 0.33 for predicting no change"}}, "limits": "The atoms are at rest and the interfaces abrupt. Each layer is taken as coherent and uniform, whether or not it could be grown so. This method's gaps are mostly too small, by up to about 0.3 eV in cubic III–V compounds, 0.5 in cubic II–VI ones and 0.9 in ZnO, so it can close a narrow gap that is really open. Real interfaces between families mix and dope each other, which is left out. Against the centre of the top levels in cells of 256 atoms, in r²SCAN without spin–orbit coupling, an alloy's valence edge was mostly within 0.04 eV, but up to 0.12 too low in alloys of very unlike anions, whose highest, partly localised level lay up to 0.18 above it. The small cell also mixes the valleys, so the conduction edge can lie 0.3 eV above the cell's lowest level, and is then uncertain by about 0.1.", "definition": "A barrier is the step in energy that a carrier meets in passing from the first layer into the second, as the mean of the superlattice's two interfaces. For electrons it is the second layer's conduction edge less the first's, and for holes the first layer's valence edge less the second's.", "barriers_eV": {"HSE06": {"electrons": 0.143, "holes": 2.128}, "HSE06 with spin–orbit coupling": {"electrons": 0.143, "holes": 2.233}}, "alignment_as_calculated": "of type I, with both carriers in the first layer, though its smaller barrier is near enough to zero for the method's error to change the type", "first_layer": {"material": "GaAs0.9375Sb0.0625", "cell": "one special quasirandom structure of 32 atoms", "unstrained_a_by_Vegards_law_A": 5.68, "mean_strain_in_plane_percent": -0.53, "strain_along_growth_axis_percent": 0.3, "mean_tensile_stress_in_plane_GPa": -0.9, "mean_bond_lengths_A": {"Ga–As": 2.446, "Ga–Sb": 2.57}, "band_gap_eV": {"HSE06": 1.261, "HSE06 with spin–orbit coupling": 1.147}, "HSE06_valleys_above_conduction_edge_eV": {"Γ": [0.0], "L": [0.4, 0.4, 0.31, 0.31], "Δ": [0.65, 0.65, 0.61], "X": [0.7, 0.7, 0.64]}, "splitting_of_top_two_valence_bands_from_its_parents_under_this_strain_eV": 0.041, "small_cells_own_highest_level_above_the_valence_edge_eV": -0.001, "structure_before_relaxing": {"cell_A": [[7.99, 0.0, 0.0], [0.0, 11.3, 0.0], [0.0, 0.0, 8.058]], "symbols": ["Ga", "As", "Ga", "As", "Ga", "As", "Ga", "As", "Ga", "As", "Ga", "As", "Ga", "As", "Ga", "As", "Ga", "As", "Ga", "As", "Ga", "As", "Ga", "As", "Ga", "As", "Ga", "As", "Ga", "As", "Ga", "Sb"], "positions_A": [[0.0, 0.0, 1.007], [0.0, 1.412, 3.022], [1.998, 2.825, 3.022], [1.998, 4.238, 1.007], [0.0, 0.0, 5.036], [0.0, 1.412, 7.051], [1.998, 2.825, 7.051], [1.998, 4.238, 5.036], [0.0, 5.65, 1.007], [0.0, 7.062, 3.022], [1.998, 8.475, 3.022], [1.998, 9.888, 1.007], [0.0, 5.65, 5.036], [0.0, 7.062, 7.051], [1.998, 8.475, 7.051], [1.998, 9.888, 5.036], [3.995, 0.0, 1.007], [3.995, 1.412, 3.022], [5.993, 2.825, 3.022], [5.993, 4.238, 1.007], [3.995, 0.0, 5.036], [3.995, 1.412, 7.051], [5.993, 2.825, 7.051], [5.993, 4.238, 5.036], [3.995, 5.65, 1.007], [3.995, 7.062, 3.022], [5.993, 8.475, 3.022], [5.993, 9.888, 1.007], [3.995, 5.65, 5.036], [3.995, 7.062, 7.051], [5.993, 8.475, 7.051], [5.993, 9.888, 5.036]]}, "structure_after_relaxing": {"cell_A": [[7.99, 0.0, 0.0], [0.0, 11.3, 0.0], [0.0, 0.0, 8.057]], "symbols": ["Ga", "As", "Ga", "As", "Ga", "As", "Ga", "As", "Ga", "As", "Ga", "As", "Ga", "As", "Ga", "As", "Ga", "As", "Ga", "As", "Ga", "As", "Ga", "As", "Ga", "As", "Ga", "As", "Ga", "As", "Ga", "Sb"], "positions_A": [[0.003, 0.001, 1.007], [0.016, 1.435, 3.004], [1.998, 2.853, 3.004], [1.998, 4.236, 1.007], [0.088, 0.082, 5.035], [0.016, 1.435, 7.067], [1.998, 2.853, 7.067], [1.998, 4.234, 5.035], [0.014, 5.629, 1.007], [0.017, 7.033, 3.006], [1.998, 8.479, 3.017], [1.998, 9.885, 1.007], [0.0, 5.65, 5.035], [0.017, 7.033, 7.065], [1.998, 8.479, 7.054], [1.998, 9.886, 5.035], [3.992, 0.001, 1.007], [3.979, 1.435, 3.004], [5.993, 2.831, 3.022], [5.993, 4.233, 1.007], [3.908, 0.082, 5.035], [3.979, 1.435, 7.066], [5.993, 2.831, 7.049], [5.993, 4.235, 5.035], [3.981, 5.629, 1.007], [3.978, 7.033, 3.006], [5.993, 8.4, 2.935], [5.993, 9.881, 1.007], [3.995, 5.65, 5.035], [3.978, 7.033, 7.065], [5.993, 8.4, 7.136], [5.993, 9.884, 5.035]]}}, "second_layer": {"material": "Cd0.3125Mg0.6875S", "cell": "one special quasirandom structure of 32 atoms", "unstrained_a_by_Vegards_law_A": 5.714, "mean_strain_in_plane_percent": -1.12, "strain_along_growth_axis_percent": 1.22, "mean_tensile_stress_in_plane_GPa": -0.9, "mean_bond_lengths_A": {"Cd–S": 2.526, "Mg–S": 2.44}, "band_gap_eV": {"HSE06": 3.532, "HSE06 with spin–orbit coupling": 3.523}, "HSE06_valleys_above_conduction_edge_eV": {"Γ": [0.0], "X": [1.05, 1.05, 1.0], "Δ": [1.22, 1.22, 1.17], "L": [1.82, 1.8, 1.65, 1.66]}, "splitting_of_top_two_valence_bands_from_its_parents_under_this_strain_eV": 0.048, "small_cells_own_highest_level_above_the_valence_edge_eV": 0.022, "structure_before_relaxing": {"cell_A": [[7.99, 0.0, 0.0], [0.0, 11.3, 0.0], [0.0, 0.0, 8.136]], "symbols": ["Cd", "S", "Mg", "S", "Cd", "S", "Cd", "S", "Mg", "S", "Cd", "S", "Mg", "S", "Mg", "S", "Cd", "S", "Mg", "S", "Mg", "S", "Mg", "S", "Mg", "S", "Mg", "S", "Mg", "S", "Mg", "S"], "positions_A": [[0.0, 0.0, 1.017], [0.0, 1.412, 3.051], [1.998, 2.825, 3.051], [1.998, 4.238, 1.017], [0.0, 0.0, 5.085], [0.0, 1.412, 7.119], [1.998, 2.825, 7.119], [1.998, 4.238, 5.085], [0.0, 5.65, 1.017], [0.0, 7.062, 3.051], [1.998, 8.475, 3.051], [1.998, 9.888, 1.017], [0.0, 5.65, 5.085], [0.0, 7.062, 7.119], [1.998, 8.475, 7.119], [1.998, 9.888, 5.085], [3.995, 0.0, 1.017], [3.995, 1.412, 3.051], [5.993, 2.825, 3.051], [5.993, 4.238, 1.017], [3.995, 0.0, 5.085], [3.995, 1.412, 7.119], [5.993, 2.825, 7.119], [5.993, 4.238, 5.085], [3.995, 5.65, 1.017], [3.995, 7.062, 3.051], [5.993, 8.475, 3.051], [5.993, 9.888, 1.017], [3.995, 5.65, 5.085], [3.995, 7.062, 7.119], [5.993, 8.475, 7.119], [5.993, 9.888, 5.085]]}, "structure_after_relaxing": {"cell_A": [[7.99, 0.0, 0.0], [0.0, 11.3, 0.0], [0.0, 0.0, 8.179]], "symbols": ["Cd", "S", "Mg", "S", "Cd", "S", "Cd", "S", "Mg", "S", "Cd", "S", "Mg", "S", "Mg", "S", "Cd", "S", "Mg", "S", "Mg", "S", "Mg", "S", "Mg", "S", "Mg", "S", "Mg", "S", "Mg", "S"], "positions_A": [[-0.021, 0.01, 1.025], [-0.014, 1.495, 3.066], [2.0, 2.854, 3.067], [2.001, 4.282, 1.082], [-0.045, -0.016, 5.098], [-0.061, 1.46, 7.147], [2.016, 2.888, 7.144], [1.999, 4.296, 5.038], [-0.002, 5.673, 1.021], [-0.058, 6.994, 3.071], [2.014, 8.439, 3.091], [2.006, 9.818, 0.975], [-0.004, 5.672, 5.114], [0.001, 7.032, 7.152], [1.998, 8.441, 7.156], [2.047, 9.87, 5.178], [4.02, 0.036, 1.037], [4.006, 1.462, 3.131], [5.99, 2.906, 3.068], [5.994, 4.246, 1.016], [3.997, 0.022, 5.111], [4.072, 1.42, 7.101], [5.992, 2.906, 7.155], [5.999, 4.251, 5.117], [4.003, 5.666, 1.017], [4.067, 6.973, 3.066], [5.991, 8.445, 3.069], [5.988, 9.748, 1.024], [4.006, 5.664, 5.115], [3.989, 7.019, 7.155], [5.986, 8.437, 7.152], [5.906, 9.791, 5.106]]}}, "superlattice_before_relaxing": {"cell_A": [[7.99, 0.0, 0.0], [0.0, 11.3, 0.0], [0.0, 0.0, 32.472]], "symbols": ["Ga", "As", "Ga", "As", "Ga", "As", "Ga", "As", "Ga", "As", "Ga", "As", "Ga", "As", "Ga", "As", "Ga", "As", "Ga", "As", "Ga", "As", "Ga", "As", "Ga", "As", "Ga", "As", "Ga", "As", "Ga", "Sb", "Ga", "As", "Ga", "As", "Ga", "As", "Ga", "As", "Ga", "As", "Ga", "As", "Ga", "As", "Ga", "As", "Ga", "As", "Ga", "As", "Ga", "As", "Ga", "As", "Ga", "As", "Ga", "As", "Ga", "As", "Ga", "Sb", "Cd", "S", "Mg", "S", "Cd", "S", "Cd", "S", "Mg", "S", "Cd", "S", "Mg", "S", "Mg", "S", "Cd", "S", "Mg", "S", "Mg", "S", "Mg", "S", "Mg", "S", "Mg", "S", "Mg", "S", "Mg", "S", "Cd", "S", "Mg", "S", "Cd", "S", "Cd", "S", "Mg", "S", "Cd", "S", "Mg", "S", "Mg", "S", "Cd", "S", "Mg", "S", "Mg", "S", "Mg", "S", "Mg", "S", "Mg", "S", "Mg", "S", "Mg", "S"], "positions_A": [[0.003, 0.001, 1.007], [0.016, 1.435, 3.004], [1.998, 2.853, 3.004], [1.998, 4.236, 1.007], [0.088, 0.082, 5.035], [0.016, 1.435, 7.067], [1.998, 2.853, 7.067], [1.998, 4.234, 5.035], [0.014, 5.629, 1.007], [0.017, 7.033, 3.006], [1.998, 8.479, 3.017], [1.998, 9.885, 1.007], [0.0, 5.65, 5.035], [0.017, 7.033, 7.065], [1.998, 8.479, 7.054], [1.998, 9.886, 5.035], [3.992, 0.001, 1.007], [3.979, 1.435, 3.004], [5.993, 2.831, 3.022], [5.993, 4.233, 1.007], [3.908, 0.082, 5.035], [3.979, 1.435, 7.066], [5.993, 2.831, 7.049], [5.993, 4.235, 5.035], [3.981, 5.629, 1.007], [3.978, 7.033, 3.006], [5.993, 8.4, 2.935], [5.993, 9.881, 1.007], [3.995, 5.65, 5.035], [3.978, 7.033, 7.065], [5.993, 8.4, 7.136], [5.993, 9.884, 5.035], [0.003, 0.001, 9.064], [0.016, 1.435, 11.061], [1.998, 2.853, 11.061], [1.998, 4.236, 9.064], [0.088, 0.082, 13.092], [0.016, 1.435, 15.123], [1.998, 2.853, 15.123], [1.998, 4.234, 13.092], [0.014, 5.629, 9.064], [0.017, 7.033, 11.063], [1.998, 8.479, 11.074], [1.998, 9.885, 9.064], [0.0, 5.65, 13.092], [0.017, 7.033, 15.122], [1.998, 8.479, 15.111], [1.998, 9.886, 13.092], [3.992, 0.001, 9.064], [3.979, 1.435, 11.061], [5.993, 2.831, 11.078], [5.993, 4.233, 9.064], [3.908, 0.082, 13.092], [3.979, 1.435, 15.123], [5.993, 2.831, 15.106], [5.993, 4.235, 13.092], [3.981, 5.629, 9.064], [3.978, 7.033, 11.063], [5.993, 8.4, 10.992], [5.993, 9.881, 9.064], [3.995, 5.65, 13.092], [3.978, 7.033, 15.122], [5.993, 8.4, 15.193], [5.993, 9.884, 13.092], [7.969, 0.01, 17.139], [7.977, 1.495, 19.18], [2.0, 2.854, 19.18], [2.001, 4.282, 17.196], [7.945, 11.284, 21.211], [7.93, 1.46, 23.261], [2.016, 2.888, 23.257], [1.999, 4.296, 21.151], [7.988, 5.673, 17.134], [7.932, 6.994, 19.185], [2.014, 8.439, 19.205], [2.006, 9.818, 17.089], [7.987, 5.672, 21.227], [0.001, 7.032, 23.266], [1.998, 8.441, 23.269], [2.047, 9.87, 21.292], [4.02, 0.036, 17.151], [4.006, 1.462, 19.245], [5.99, 2.906, 19.181], [5.994, 4.246, 17.13], [3.997, 0.022, 21.224], [4.072, 1.42, 23.214], [5.992, 2.906, 23.269], [5.999, 4.251, 21.23], [4.003, 5.666, 17.131], [4.067, 6.973, 19.18], [5.991, 8.445, 19.183], [5.988, 9.748, 17.137], [4.006, 5.664, 21.229], [3.989, 7.019, 23.269], [5.986, 8.437, 23.265], [5.906, 9.791, 21.22], [7.969, 0.01, 25.318], [7.977, 1.495, 27.359], [2.0, 2.854, 27.36], [2.001, 4.282, 25.375], [7.945, 11.284, 29.39], [7.93, 1.46, 31.44], [2.016, 2.888, 31.436], [1.999, 4.296, 29.331], [7.988, 5.673, 25.314], [7.932, 6.994, 27.364], [2.014, 8.439, 27.384], [2.006, 9.818, 25.268], [7.987, 5.672, 29.406], [0.001, 7.032, 31.445], [1.998, 8.441, 31.449], [2.047, 9.87, 29.471], [4.02, 0.036, 25.33], [4.006, 1.462, 27.424], [5.99, 2.906, 27.36], [5.994, 4.246, 25.309], [3.997, 0.022, 29.403], [4.072, 1.42, 31.393], [5.992, 2.906, 31.448], [5.999, 4.251, 29.409], [4.003, 5.666, 25.31], [4.067, 6.973, 27.359], [5.991, 8.445, 27.362], [5.988, 9.748, 25.316], [4.006, 5.664, 29.408], [3.989, 7.019, 31.448], [5.986, 8.437, 31.445], [5.906, 9.791, 29.399]]}, "superlattice_after_relaxing": {"cell_A": [[7.99, 0.0, 0.0], [0.0, 11.3, 0.0], [0.0, 0.0, 32.472]], "symbols": ["Ga", "As", "Ga", "As", "Ga", "As", "Ga", "As", "Ga", "As", "Ga", "As", "Ga", "As", "Ga", "As", "Ga", "As", "Ga", "As", "Ga", "As", "Ga", "As", "Ga", "As", "Ga", "As", "Ga", "As", "Ga", "Sb", "Ga", "As", "Ga", "As", "Ga", "As", "Ga", "As", "Ga", "As", "Ga", "As", "Ga", "As", "Ga", "As", "Ga", "As", "Ga", "As", "Ga", "As", "Ga", "As", "Ga", "As", "Ga", "As", "Ga", "As", "Ga", "Sb", "Cd", "S", "Mg", "S", "Cd", "S", "Cd", "S", "Mg", "S", "Cd", "S", "Mg", "S", "Mg", "S", "Cd", "S", "Mg", "S", "Mg", "S", "Mg", "S", "Mg", "S", "Mg", "S", "Mg", "S", "Mg", "S", "Cd", "S", "Mg", "S", "Cd", "S", "Cd", "S", "Mg", "S", "Cd", "S", "Mg", "S", "Mg", "S", "Cd", "S", "Mg", "S", "Mg", "S", "Mg", "S", "Mg", "S", "Mg", "S", "Mg", "S", "Mg", "S"], "positions_A": [[-0.004, 0.063, 1.09], [0.013, 1.616, 2.987], [1.999, 3.034, 3.009], [2.001, 4.399, 1.011], [0.086, 0.254, 5.015], [0.016, 1.608, 7.046], [1.999, 3.025, 7.071], [1.999, 4.404, 5.042], [-0.012, 5.735, 1.043], [0.018, 7.217, 2.981], [1.997, 8.673, 3.016], [1.996, 9.991, 0.979], [-0.0, 5.817, 5.009], [0.017, 7.202, 7.044], [1.999, 8.647, 7.054], [1.999, 10.059, 5.042], [4.002, 0.056, 1.065], [3.983, 1.614, 2.968], [5.993, 3.022, 3.018], [5.99, 4.346, 0.973], [3.912, 0.253, 5.004], [3.98, 1.606, 7.04], [5.993, 3.001, 7.05], [5.993, 4.403, 5.039], [4.009, 5.738, 1.056], [3.979, 7.222, 2.988], [5.995, 8.586, 2.9], [5.997, 9.978, 0.92], [3.997, 5.819, 5.012], [3.98, 7.203, 7.046], [5.993, 8.572, 7.136], [5.995, 10.05, 5.023], [0.004, 0.169, 9.034], [0.015, 1.598, 11.028], [1.999, 3.016, 11.072], [1.999, 4.407, 9.072], [0.086, 0.25, 13.05], [0.019, 1.613, 15.053], [1.999, 2.996, 15.064], [1.999, 4.436, 13.084], [0.013, 5.802, 9.048], [0.015, 7.216, 11.041], [1.998, 8.656, 11.076], [1.998, 10.055, 9.06], [-0.0, 5.852, 13.075], [0.029, 7.1, 15.161], [1.998, 8.524, 15.047], [1.998, 10.053, 13.109], [3.993, 0.17, 9.034], [3.982, 1.597, 11.033], [5.993, 2.996, 11.077], [5.993, 4.403, 9.064], [3.911, 0.247, 13.06], [3.977, 1.609, 15.068], [5.992, 2.955, 15.019], [5.993, 4.434, 13.074], [3.984, 5.803, 9.047], [3.981, 7.217, 11.039], [5.993, 8.589, 11.023], [5.994, 10.052, 9.072], [3.997, 5.852, 13.07], [3.967, 7.103, 15.153], [5.994, 8.429, 15.198], [5.995, 10.044, 13.169], [7.967, -0.021, 17.049], [7.983, 1.34, 19.211], [2.011, 2.675, 19.187], [2.0, 4.098, 17.164], [7.965, 11.131, 21.236], [7.929, 1.305, 23.29], [2.016, 2.737, 23.25], [1.998, 4.143, 21.14], [7.99, 5.507, 17.194], [7.925, 6.826, 19.236], [2.007, 8.276, 19.159], [2.001, 9.727, 17.07], [7.972, 5.49, 21.267], [-0.003, 6.859, 23.291], [2.0, 8.259, 23.255], [2.054, 9.687, 21.276], [4.019, -0.007, 17.085], [4.001, 1.29, 19.296], [5.978, 2.7, 19.196], [5.991, 4.081, 17.124], [4.007, -0.167, 21.248], [4.061, 1.248, 23.23], [5.979, 2.727, 23.265], [5.992, 4.074, 21.23], [3.996, 5.506, 17.176], [4.065, 6.807, 19.222], [5.988, 8.279, 19.216], [5.991, 9.663, 17.206], [4.013, 5.49, 21.263], [3.993, 6.847, 23.293], [5.985, 8.263, 23.264], [5.924, 9.63, 21.239], [7.971, -0.143, 25.357], [7.986, 1.348, 27.404], [2.008, 2.712, 27.358], [2.0, 4.127, 25.374], [7.965, 11.146, 29.453], [7.946, 1.294, 31.542], [2.024, 2.784, 31.483], [1.999, 4.137, 29.324], [7.971, 5.49, 25.33], [7.92, 6.807, 27.391], [2.005, 8.256, 27.363], [2.0, 9.647, 25.253], [7.975, 5.478, 29.438], [-0.006, 6.936, 31.444], [2.0, 8.351, 31.449], [2.052, 9.71, 29.435], [4.015, -0.129, 25.356], [3.996, 1.301, 27.456], [5.978, 2.724, 27.36], [5.986, 4.062, 25.31], [4.002, -0.151, 29.426], [4.047, 1.227, 31.462], [5.976, 2.722, 31.434], [5.991, 4.065, 29.404], [4.011, 5.492, 25.33], [4.069, 6.794, 27.39], [5.988, 8.269, 27.341], [5.991, 9.586, 25.31], [4.011, 5.481, 29.444], [3.998, 6.926, 31.457], [5.986, 8.363, 31.38], [5.921, 9.662, 29.325]]}, "run_times": ["r²SCAN+rVV10 relaxation of a strained layer in VASP, 2 runs (32 atoms): 1,062 to 4,675 s each on 16 vCPUs (AMD EPYC, Intel Xeon).", "r²SCAN and HSE06 levels of a strained layer in VASP, 2 runs (32 atoms): 1,740 to 1,962 s each on 16 vCPUs (AMD EPYC).", "r²SCAN levels of a strained layer, without and with spin–orbit coupling, in VASP, 2 runs (32 atoms): 503 to 619 s each on 16 vCPUs (AMD EPYC, Intel Xeon).", "r²SCAN relaxation of the superlattice in VASP (128 atoms): 2,347 s on 60 vCPUs (Intel Xeon)."]}